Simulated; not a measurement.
{"formula": "Rb4CdSb2", "space_group": "R-3m", "property": "effective masses", "method": {"name": "r²SCAN+rVV10 without spin–orbit coupling or phonons, as the bare bands' conductivity masses, averaged over each edge's carriers at 300 K", "program": "The DFT code and BoltzTraP2 26.3.1", "known_error": "We have no test on bands as narrow as its holes', whose masses depend strongly on the functional, and whose real carriers often hop as small polarons, while in our tests the electrons' masses of 12 semiconductors were 8% off HSE06's."}, "notes": ["A carrier's mass is the harmonic mean over directions.", "The distance to the next band is the least at one k-point, among the states within 0.1 eV of the edge.", "Spin–orbit coupling on its heavy atoms can change the masses markedly.", "Coordinates of k are in the reciprocal axes of the conventional cell.", "The remaining notes are on the crystal's structure and ground state.", "Without spin–orbit coupling, a narrow gap in r²SCAN+rVV10 of a compound of Sb, Te, Hg or Tl can be too wide as well as too narrow."], "caution": "Some of these results are doubtful; see the notes after them.", "values": {"electron_mass_mₑ": 0.26, "electron_masses_by_direction_mₑ": {"in the ab plane": 0.28, "along c": 0.23}, "electron_density_of_states_mass_mₑ": 0.25, "effective_density_of_conduction_states_at_300_K_per_cm3": 3.2e+18, "conduction_bottom_at": "Γ", "distance_to_the_next_conduction_band_eV": 1.42, "hole_mass_mₑ": 3.0, "hole_masses_by_direction_mₑ": {"in the ab plane": 2.1, "along c": 18}, "hole_density_of_states_mass_mₑ": 8.6, "effective_density_of_valence_states_at_300_K_per_cm3": 6.4e+20, "valence_top_at": "zone-boundary point k = (0.5, 0, 0.5)", "distance_to_the_next_valence_band_eV": 0.0}, "structure": {"cell": {"a": 6.248, "c": 30.25}, "sites": [["Rb", "6c", 0, 0, 0.2081], ["Rb", "6c", 0, 0, 0.3834], ["Cd", "3a", 0, 0, 0], ["Sb", "6c", 0, 0, 0.0877]], "relaxed_in": "r²SCAN+rVV10", "starting_structure": "a calculated one, made by putting other elements into a structure from the Materials Project or the Crystallography Open Database and relaxing it with the learned potential PET-OMat"}, "ground_state": {"method": "r²SCAN+rVV10", "program": "dft", "energy_above_hull_meV_per_atom": 0, "magnetic_order": "none"}, "notes_on_the_results": {"notes": ["With spin–orbit coupling the valence top is at Γ, so the holes' masses may differ from these."]}, "run_times": {"this_property": ["r²SCAN+rVV10 single point with band energies, 2 runs (7 atoms, 32 k-points): 12 s (bands at 28 k-points) and 13 s (bands at 34 k-points) on 4 vCPUs (Intel Xeon).", "r²SCAN+rVV10 single point with band energies, 4 runs (7 atoms, 32 k-points): from 9 s to 17 s (both of those: bands at 320 k-points) on 16 vCPUs (Intel Xeon), summing to 54 s.", "BoltzTraP2, band interpolation and Boltzmann transport (7 atoms, 4 bands, 358 irreducible k-points): 14 s on 4 vCPUs (AMD EPYC).", "Together these used 17 vCPU-minutes."]}}